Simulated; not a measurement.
{"formula": "LiCeSi2", "space_group": "Pnma", "property": "magnetic moments under pressure", "method": {"name": "r²SCAN, from cells of slightly less and more volume with the shape and atoms relaxed, at 0 K", "program": "dft", "known_error": "In our tests of r²SCAN on three strongly magnetic metals, the net moment's fall with pressure was within 12% of the measured one in two of them, but three times too small in YFe₂, and in 29 crystals whose d ln m/d ln V was 1 or more, another meta-GGA found no magnetic order in half, and typically differed by a factor of two in the rest."}, "notes": ["The remaining notes are on the crystal's structure and ground state.", "r²SCAN leaves the 4f electron of trivalent Ce at the Fermi level, which can make an insulator a metal. A partly filled 4f shell has several states in r²SCAN, and a calculation can end in one that is up to 0.1 eV per atom above the lowest.", "r²SCAN can give a metal moments that are too large, or that the real one lacks, and can choose the wrong order."], "caution": "Some of these results are doubtful; see the notes after them.", "structure": {"cell": {"a": 7.781, "b": 3.877, "c": 10.629}, "sites": [["Li", "4c", 0.0045, 0.25, 0.109], ["Ce", "4c", 0.3632, 0.25, 0.8653], ["Si", "4c", 0.2707, 0.25, 0.5734], ["Si", "4c", 0.3336, 0.25, 0.1792]], "relaxed_in": "r²SCAN", "starting_structure": "a calculated one from the Materials Project"}, "values": {"log_moment_slope_with_log_volume": 0.78, "hydrostatic_bulk_modulus_GPa": 57.2}, "ground_state": {"method": "r²SCAN", "program": "dft", "energy_above_hull_meV_per_atom": 0, "magnetic_order": "antiferromagnetic"}, "notes_on_the_results": {"notes": ["With 2% less and more volume (steps of 0.02 in ln V), and the shape and atoms relaxed, in the same magnetic order, the pressure changes by +1.18 and −1.11 GPa, which is a bulk modulus of 57.2 GPa. Each 1% of volume changes a by 0.54%, b by 0.17% and c by 0.28%.", "The integral of the spin density's size, which is 0.28 μB per atom, changes by −1.63% when squeezed and by +1.50% when stretched, so d ln m/d ln V is 0.78.", "Its elastic constants didn't settle whether the structure is mechanically stable, and these results are for it with its symmetry kept."]}, "run_times": {"this_property": ["r²SCAN relaxation in a fixed cell, with its SCF unconverged, 2 runs (32 atoms, 150 k-points, spin-polarised): 6.6 to 6.8 min each on 16 vCPUs (AMD EPYC).", "r²SCAN relaxation in a fixed cell, 2 runs (32 atoms, 150 k-points, spin-polarised): 12 min (3 steps) and 16 min (4 steps) on 32 vCPUs (AMD EPYC).", "r²SCAN relaxation in a fixed cell, 5 runs (32 atoms, 150 k-points, spin-polarised): from 5.5 min (1 step) to 12 min (6 steps) on 16 vCPUs (AMD EPYC), summing to 46 min.", "Together these used 31 vCPU-hours."]}}